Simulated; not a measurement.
{"formula": "SrLaCuSe3", "space_group": "Pnma", "property": "relaxed structure and formation energy", "method": {"name": "r²SCAN+rVV10", "program": "dft"}, "notes": ["The hull is built from a list of measured and predicted phases of these elements, in the same method. Most of those were relaxed by a learned potential and then loosely by DFT, which in a few left the potential's cell as it was.", "In our tests the cohesive energies of 22 transition metals missed by 0.4 eV per atom on average, and a compound carries its elements' errors in proportion.", "A label such as Se1 counts that element's sites, in the structure's order.", "The formation energy is relative to fcc Sr (ferromagnetic in r²SCAN+rVV10, unlike the real metal; the moments lower that metal by about 8 meV per Sr atom), double hcp La, fcc Cu and trigonal Se.", "r²SCAN+rVV10 puts Cu's and Ag's filled d levels too high, so such a compound's gap is typically 0.6 to 1.1 eV too narrow, and can close."], "values": {"formation_energy_eV_per_atom": -1.829, "energy_above_hull_meV_per_atom": 15, "cohesive_energy_eV_per_atom": 4.9, "band_gap_eV": 1.36, "gap_is_direct": true, "least_direct_gap_eV": 1.36, "density_g_per_cm3": 5.63, "volume_Å3_per_atom": 25.91, "magnetic_order": "none", "dimensions_of_bonding": 3, "is_polar": false, "nearest_neighbours_Å": {"Cu–Se": 2.44, "La–Se": 2.95, "Sr–Se": 3.15}, "neighbours": {"Sr": "7 Se at 3.15 to 3.26 Å", "La": "6 Se (2 at 2.95, 2 at 3.00 and 2 at 3.02 Å) [LaSe₆ octahedron, angles 85 to 104°]", "Cu": "4 Se (1 at 2.44, 1 at 2.45 and 2 at 2.51 Å) [CuSe₄ tetrahedron, angles 103 to 113°]", "Se1": "1 Cu at 2.44 Å, 2 La at 2.95 Å and 2 Sr at 3.20 Å", "Se2": "2 Cu at 2.51 Å (113° apart), 2 La at 3.00 Å and 2 Sr at 3.15 Å", "Se3": "1 Cu at 2.45 Å, 2 La at 3.02 Å and 3 Sr (2 at 3.17 and 1 at 3.26 Å)"}, "shortest_distances_of_other_pairs_Å": {"La–Cu": 3.52, "Sr–Cu": 3.62}, "lowest_mixture_of_other_formulas": [{"formula": "LaCuSe2", "space_group": "P2_1/c", "share_of_atoms": 0.667, "formation_energy_eV_per_atom": -1.548, "structure_is_from": "the Materials Project"}, {"formula": "SrSe", "space_group": "Fm-3m", "share_of_atoms": 0.333, "formation_energy_eV_per_atom": -2.388, "structure_is_from": "the Materials Project"}], "energy_above_that_mixture_meV_per_atom": -1}, "structure": {"cell": {"a": 11.244, "b": 4.19, "c": 13.201}, "sites": [["Sr", "4c", 0.2044, 0.25, 0.0032], ["La", "4c", 0.4871, 0.25, 0.776], ["Cu", "4c", 0.2644, 0.25, 0.2809], ["Se", "4c", 0.1096, 0.25, 0.4106], ["Se", "4c", 0.2477, 0.25, 0.6764], ["Se", "4c", 0.4491, 0.25, 0.3797]], "relaxed_in": "r²SCAN+rVV10", "before_relaxation": {"source": "a calculated one from the Open Quantum Materials Database", "space_group": "Pnma", "cell": {"a": 11.211, "b": 4.204, "c": 13.541}, "sites": [["Sr", "4c", 0.2189, 0.25, 0.0006], ["La", "4c", 0.4828, 0.25, 0.7621], ["Cu", "4c", 0.2653, 0.25, 0.2787], ["Se", "4c", 0.102, 0.25, 0.4002], ["Se", "4c", 0.2387, 0.25, 0.6721], ["Se", "4c", 0.4451, 0.25, 0.3866]]}}, "notes_on_the_results": {"notes": ["DFT reaches this structure both by itself and after a learned potential has taken the relaxation's first steps. No distortion of lower symmetry was looked for, except any that an order of spins or orbitals brings, so the crystal may be unstable against one.", "Through its 7 Se, Sr shares faces with 2 Sr, edges with 2 Sr, 4 La and 3 Cu, and corners with 6 La and 3 Cu. Through its 6 Se, La shares edges with 4 Sr, 2 La and 4 Cu, and corners with 6 Sr and 2 La (La–Se–La 142°). Through its 4 Se, Cu shares edges with 3 Sr and 4 La, and corners with 3 Sr and 2 Cu (Cu–Se–Cu 113°).", "The crystal lies 15 meV per atom above another structure of this formula, one built by analogy with a form of SrLaCuS₃, in space group Pnma too but with its atoms arranged differently. That structure has a formation energy of −1.844 eV per atom and 24.8 Å³ per atom, and is listed with 24 atoms in its primitive cell. On its own mesh of k-points, that structure's gap is 1.2 eV in r²SCAN+rVV10.", "No moments survive from a start with parallel spins.", "The band gap is direct, at Γ."], "on_the_method": {"known_error": "On compounds with a large volume per atom in our tests, it missed measured formation enthalpies by 0.06 eV per atom and volumes by 1.7% on average. Its competing phases and elements may have used any of our builds. Put on one zero, their energies agreed within 0.13 meV per atom in nine of ten, but about one magnetic run in fifty ended in another state."}}, "run_times": {"relaxation_and_ground_state": ["The learned potential PET-MAD, first guess at the structure, which DFT may not use (24 atoms): 17 s on 4 vCPUs (AMD EPYC).", "r²SCAN+rVV10 single point, 3 runs (24 atoms): from 15 s (20 k-points, spin-polarised) to 27 s (72 k-points) on 16 vCPUs (Intel Xeon), summing to 65 s.", "r²SCAN+rVV10 relaxation, 2 runs (24 atoms, 5 steps): 16 s (12 k-points) and 29 s (20 k-points) on 16 vCPUs (Intel Xeon).", "r²SCAN+rVV10 single point with band energies (24 atoms, 20 k-points, bands at 36 k-points): 32 s on 16 vCPUs (Intel Xeon).", "r²SCAN+rVV10 single point with band energies (24 atoms, 20 k-points, bands at 4 k-points): 22 s on 4 vCPUs (Intel Xeon).", "Together these used 40 vCPU-minutes."]}}